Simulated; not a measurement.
{"formula": "BaRh6Sb4", "space_group": "P-6m2", "property": "orbital make-up of the electronic states", "method": {"name": "r²SCAN, with Löwdin's projections of the states", "program": "our DFT code", "known_error": "In our tests on 61 crystals, our DFT code and VASP agreed within 0.05 eV on a centre and 1 point on a share nine times in ten, but another choice of orbitals often changes a share by 10 to 60% of itself, and typically moves a centre by 0.1 eV, or by 0.3 for an early metal's d and 0.7 for a metal's p."}, "notes": ["Our DFT code projects the states on free atoms' orbitals, made orthogonal by Löwdin's method, and our own script averages over energy, so counts and shares are approximate.", "A shell's centre is the mean energy of the middle 80% of its filled states, over all its element's atoms, and its marks are the means around their 10% and 90% points. Its count includes its share of the bonds, so a formally empty shell has one too.", "Energies are from the Fermi level, and states are counted down to −12 eV, or −17 for Ba 5p, Sb 5s and Sb 5p. A shell may have gaps between its marks, so its centre is a mean and needn't be a level. Weight in a distant band can pull a mark far out, and the centre too.", "Densities of states are of both spins, and are converged to about 5%, except beside narrow peaks and in dips. Those at the Fermi level are averaged over about 0.1 eV, so beside a steep edge they take in its tail.", "The rest of the states lies in shells that aren't named, such as most elements' outer s, or in no orbital, as between the atoms. Most metals' empty p shells aren't projected on, so their neighbours' counts and shares take in part of that weight.", "The empty d shell of Ba is projected on for the shares, and not for the counts.", "The d shell of Ba is wide enough to take in part of the neighbours' states, so its weight at the Fermi level can be too high.", "These states are calculated without spin–orbit coupling, which would split Ba 5p and Sb 5p."], "values": {"filled_shells": {"Ba 5p": {"electrons_per_atom": 5.9, "centre_eV": -13.34, "lower_mark_eV": -13.7, "upper_mark_eV": -10.7}, "Rh 4d": {"electrons_per_atom": 8.5, "centre_eV": -2.54, "lower_mark_eV": -4.8, "upper_mark_eV": -1.1}, "Sb 5s": {"electrons_per_atom": 1.6, "centre_eV": -10.37, "lower_mark_eV": -12.0, "upper_mark_eV": -5.7}, "Sb 5p": {"electrons_per_atom": 3.3, "centre_eV": -4.32, "lower_mark_eV": -6.6, "upper_mark_eV": -1.5}}, "states_at_the_fermi_level_per_eV_per_atom": 0.55, "mean_states_per_eV_per_atom_in_ranges_from_the_fermi_level": {"−1.5 to 0 eV": 0.72, "−0.3 to 0 eV": 0.51, "0 to 0.3 eV": 0.47, "0 to 1.5 eV": 0.47}, "shares_at_the_fermi_level_percent": {"Rh 4d": 67, "Sb 5p": 21, "Ba 5d": 5, "Sb 5s": 2, "the rest": 5}, "states_at_the_fermi_level_per_eV_per_atom_of_its_element": {"Ba 5d": 0.33, "Rh 4d": 0.68, "Sb 5s": 0.03, "Sb 5p": 0.31}}, "structure": {"cell": {"a": 7.626, "c": 4.116}, "sites": [["Ba", "1a", 0, 0, 0], ["Rh", "3j", 0.5353, 0.4647, 0], ["Rh", "3k", 0.2055, 0.7945, 0.5], ["Sb", "1c", "1/3", "2/3", 0], ["Sb", "3k", 0.8058, 0.1942, 0.5]], "relaxed_in": "r²SCAN", "starting_structure": "a calculated one, made by putting other elements into a structure from the Materials Project or the Crystallography Open Database and relaxing it with the learned potential PET-OMat"}, "ground_state": {"method": "r²SCAN", "program": "our DFT code", "energy_above_hull_meV_per_atom": 25, "magnetic_order": "none"}, "notes_on_the_results": {"notes": ["Within 1.5 eV of the Fermi level the density of states, per eV and atom and averaged over about 0.1 eV, is highest (2.04) at the lower end of that range. Within 1.5 eV of the Fermi level it is lowest (0.31) at +1.30 eV."]}, "run_times": {"this_property": ["Our DFT code, r²SCAN single point with density of states, 2 runs (11 atoms, 324 k-points, 1,600-point k-mesh for the density of states): 36 to 37 s each on 16 vCPUs (AMD EPYC).", "Of these, the runs added for the analysis of the shells (methods run: r²SCAN) used 9.9 vCPU-minutes.", "Of these, the runs added for the analysis of the Fermi level (methods run: r²SCAN) used 9.6 vCPU-minutes.", "A calculation may also rest on runs that weren't added for it."]}}